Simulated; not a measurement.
{"formula": "AgFeOSe", "space_group": "P4/nmm", "property": "magnetic ordering temperature, exchange couplings and magnons", "method": {"name": "r²SCAN fit to collinear orders' energies, with a classical Monte Carlo", "program": "The DFT code and UppASD 6.0.2", "known_error": "On insulators in our tests, it came within a quarter of the measured ordering temperature for 8 of 17, and was mostly too high."}, "notes": ["The couplings are from the energies of collinear orders, with the relaxed crystal held. 14 runs were made, in cells of up to 32 atoms. The k-meshes have 72 to 300 points.", "The Curie–Weiss temperature is much rougher than an ordering temperature, and can have the wrong sign where couplings compete.", "A coupling's neighbours are the number of such pairs that an atom of its first site has, on average.", "With the same couplings, quantum spins S would have mean-field and Curie–Weiss temperatures (S + 1)/S times as large as these classical ones.", "For Cr, Mn, Fe and Ni, r²SCAN's couplings are about 1.2 to 2.2 times too strong (judging by Alaei et al., arXiv:2504.15764). Classical spins order too low, which partly hides that in the temperature.", "The remaining notes are on the crystal's structure and ground state.", "r²SCAN can choose the wrong magnetic order, or give one to a crystal that really has none."], "caution": "Some of these results are doubtful; see the notes after them.", "structure": {"origin_choice": 2, "cell": {"a": 3.813, "c": 9.371}, "sites": [["Ag", "2c", 0.25, 0.25, 0.3593], ["Fe", "2c", 0.25, 0.25, 0.9295], ["O", "2a", 0.75, 0.25, 0], ["Se", "2c", 0.25, 0.25, 0.6772]], "relaxed_in": "r²SCAN", "starting_structure": "a calculated one from the Open Quantum Materials Database"}, "values": {"neel_temperature_K": 396, "mean_field_temperature_K": 919, "curie_weiss_temperature_K": -813, "model_keeps_the_order": true, "magnon_bandwidth_meV": 110, "fastest_magnon_speed_km_per_s": 42, "mean_spins_with_what_they_induce_μB": {"Fe": 4.7}, "chief_couplings": [{"pair": "Fe–Fe", "distance_Å": 3.0, "neighbours": 4, "spins": "half opposed", "J_meV": 8.1}, {"pair": "Fe–Fe", "distance_Å": 3.81, "neighbours": 4, "spins": "opposed", "J_meV": -59.4}, {"pair": "Fe–Fe", "distance_Å": 6.17, "neighbours": 8, "spins": "half opposed", "J_meV": 1.8}, {"pair": "Fe–Fe", "distance_Å": 8.49, "neighbours": 4, "spins": "half opposed", "J_meV": -4.9}]}, "ground_state": {"method": "r²SCAN", "program": "dft", "energy_above_hull_meV_per_atom": 63, "magnetic_order": "antiferromagnetic"}, "notes_on_the_results": {"notes": ["They are fitted to E = −Σ J e·e over pairs of unit vectors, so a positive J favours parallel spins. There are 5 couplings, out to 8.5 Å, which take in those of longer bonds. Of the couplings, 1 is too small to tell from none, and taken as none. The fit misses the energies by 2.0 meV per spin, where those energies span 270 meV per spin. In this method it is a metal, whose couplings can reach much further than these cells show, so the fit is rougher than an insulator's.", "All of one atom's couplings add up to: Fe +238 meV. In such a sum each counts as positive where it favours this order. In the model, parallel spins lie 224 meV per spin above this order, with the structure held.", "In the model this order is stable against every small turn, so no spiral, canting or other order lies lower.", "In one direction its order has next to no stiffness, since its layers or chains are hardly coupled or since couplings cancel, and a lone layer or chain of such spins never quite orders. So the Monte Carlo's figure is only an estimate: the temperature at which the order spreads across the finite sample that was simulated, or across one of its layers. Whether and where the real crystal orders would depend on its anisotropy and on quantum fluctuations, which are left out.", "The magnons are from linear spin-wave theory without anisotropy. The long waves' speed in the slowest direction couldn't be settled. The higher magnons would be broadened by the electrons' spin flips.", "The remaining notes are on the crystal's structure and ground state.", "The crystal's relaxation began in space group Aem2 with 8 atoms in the primitive cell, and ended within 0.03 Å of the higher symmetry of space group P4/nmm.", "Without a U, the gap in r²SCAN of a compound with moments on an open d shell can be several times too narrow."]}, "run_times": {"this_property": ["r²SCAN single point, 13 runs (spin-polarised): from 14 s (8 atoms, 300 k-points) to 64 s (32 atoms, 72 k-points) on 16 vCPUs, summing to 7.1 min.", "r²SCAN single point (8 atoms, 300 k-points, spin-polarised): 32 s on 4 vCPUs (AMD EPYC).", "UppASD, classical Heisenberg Monte Carlo temperature scan with the model's ground state and spin waves (4 spins and 40 couplings per cell, supercells of some thousands of spins): 40 s on 16 vCPUs (AMD EPYC).", "Together these used 2.1 vCPU-hours."]}}